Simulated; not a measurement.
{"formula": "La8NiRh5", "space_group": "I-4", "property": "orbital make-up of the electronic states", "method": {"name": "r²SCAN, with Löwdin's projections of the states", "program": "our DFT code", "known_error": "In our tests on 61 crystals, our DFT code and VASP agreed within 0.05 eV on a centre and 1 point on a share nine times in ten, but another choice of orbitals often changes a share by 10 to 60% of itself, and typically moves a centre by 0.1 eV, or by 0.3 for an early metal's d and 0.7 for a metal's p."}, "notes": ["Our DFT code projects the states on free atoms' orbitals, made orthogonal by Löwdin's method, and our own script averages over energy, so counts and shares are approximate.", "A shell's centre is the mean energy of the middle 80% of its filled states, over all its element's atoms, and its marks are the means around their 10% and 90% points. Its count includes its share of the bonds, so a formally empty shell has one too.", "Energies are from the Fermi level, and states are counted down to −12 eV, or −17 for La 5d. A shell may have gaps between its marks, so its centre is a mean and needn't be a level. Weight in a distant band can pull a mark far out, and the centre too.", "Densities of states are of both spins, and are converged to about 5%, except beside narrow peaks and in dips. Those at the Fermi level are averaged over about 0.1 eV, so beside a steep edge they take in its tail.", "The rest of the states lies in shells that aren't named, such as most elements' outer s, or in no orbital, as between the atoms. Most metals' empty p shells aren't projected on, so their neighbours' counts and shares take in part of that weight.", "The d shell of La is wide enough to take in part of the neighbours' states, so its weight in the filled states and at the Fermi level can be too high.", "The f shell of La is empty in the free atom, so its count is mixed in from other states, and its weight in the filled states and at the Fermi level depends much on the projection."], "values": {"filled_shells": {"La 5d": {"electrons_per_atom": 2.1, "centre_eV": -2.02, "lower_mark_eV": -3.2, "upper_mark_eV": -0.3}, "La 4f": {"electrons_per_atom": 0.2, "centre_eV": -1.86, "lower_mark_eV": -2.8, "upper_mark_eV": -0.3}, "Ni 3d": {"electrons_per_atom": 8.9, "centre_eV": -1.69, "lower_mark_eV": -2.3, "upper_mark_eV": -1.4}, "Rh 4d": {"electrons_per_atom": 8.4, "centre_eV": -2.34, "lower_mark_eV": -3.1, "upper_mark_eV": -1.7}}, "states_at_the_fermi_level_per_eV_per_atom": 0.62, "mean_states_per_eV_per_atom_in_ranges_from_the_fermi_level": {"−1.5 to 0 eV": 0.62, "−0.3 to 0 eV": 0.63, "0 to 0.3 eV": 0.29, "0 to 1.5 eV": 0.95}, "shares_at_the_fermi_level_percent": {"La 5d": 61, "Rh 4d": 10, "La 4f": 6, "Ni 3d": 2, "the rest": 20}, "states_at_the_fermi_level_per_eV_per_atom_of_its_element": {"La 5d": 0.66, "La 4f": 0.065, "Ni 3d": 0.2, "Rh 4d": 0.18}}, "structure": {"cell": {"a": 8.971, "c": 8.99}, "sites": [["La", "8g", 0.0533, 0.1973, 0.3229], ["La", "8g", 0.0544, 0.3031, 0.9279], ["Ni", "2a", 0, 0, 0], ["Rh", "2c", 0, 0.5, 0.25], ["Rh", "8g", 0.1284, 0.2524, 0.6243]], "relaxed_in": "r²SCAN", "starting_structure": "a calculated one from the Alexandria database"}, "ground_state": {"method": "r²SCAN", "program": "our DFT code", "energy_above_hull_meV_per_atom": 1, "magnetic_order": "none"}, "notes_on_the_results": {"notes": ["Within 1.5 eV of the Fermi level the density of states, per eV and atom and averaged over about 0.1 eV, is highest (1.90) at the lower end of that range. Within 1.5 eV of the Fermi level it is lowest (0.092) at −0.95 eV."]}, "run_times": {"this_property": ["Our DFT code, r²SCAN single point with density of states (14 atoms, 6×6×6 k-mesh, 11×11×11 k-mesh for the density of states): 2.4 min on 16 vCPUs (AMD EPYC)."]}}